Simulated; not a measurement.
{"formula": "VP2O7", "space_group": "Fdd2", "property": "dielectric response", "method": {"name": "r²SCAN+U (U = 1 eV on V) finite displacements for the vibrations and the Born charges, by forces and Berry phases, and HSE06 perturbation theory for the electronic permittivity, at 0 K, in its magnetic order", "program": "dft", "known_error": "In our tests of this method on magnetic insulators in which HSE06 gave a value, most of them with a U, the electronic permittivity was typically 5% from the measured one (12 crystals, whose mean errors reached 10%), and the static one typically 7% (15, many measured at room temperature, whose mean errors reached 21%)."}, "notes": ["Perturbation theory here doesn't take r²SCAN with spin, so the electronic permittivity is HSE06's, on the same structure.", "The indices and the reflectance, at normal incidence, hold well below the gap and above the vibrations, and the polarisability is by Clausius and Mossotti's relation. A single permittivity is a mean over directions, and the single index and the reflectance follow from the mean electronic permittivity. The principal indices are listed lowest first, and the birefringence is their spread.", "Tensors have x along a and y in the plane of a and b, and a Born tensor is that of the atom at its site's listed position, with a row for each direction of the field. An element's sites are numbered in the structure's order.", "The listed frequencies are harmonic, at Γ and transverse, with each degenerate set given once. Stability away from Γ wasn't calculated.", "The static permittivity is for a cell that keeps its shape, so it leaves out any part from a piezoelectric strain.", "The remaining notes are on the crystal's structure and ground state.", "r²SCAN+U can choose the wrong magnetic order, or give one to a crystal that really has none.", "A U can give moments to a compound with one d electron that really has none, as it does the metal SrVO₃, and VO₂, whose ions really pair."], "caution": "The crystal's structure or ground state is in some doubt; see the notes after the results.", "structure": {"cell": {"a": 15.522, "b": 15.589, "c": 4.246}, "sites": [["V", "8a", 0, 0, 0], ["P", "16b", 0.0448, 0.2055, 0.2258], ["O", "8a", 0, 0, 0.6271], ["O", "16b", 0.029, 0.1222, 0.07], ["O", "16b", 0.0292, 0.2816, 0.9807], ["O", "16b", 0.1201, 0.4721, 0.6254]], "relaxed_in": "r²SCAN+U (U = 1 eV on V)", "starting_structure": "a calculated one from the Open Quantum Materials Database"}, "values": {"static_permittivity": 5.1, "electronic_permittivity": 2.69, "ionic_permittivity": 2.41, "refractive_index": 1.64, "principal_refractive_indices": [1.631, 1.64, 1.649], "birefringence": 0.018, "reflectance_below_the_gap": 0.059, "electronic_polarisability_Å3_per_formula_unit": 11.0, "static_permittivity_tensor": [[5.35, 0, 0], [0, 5.23, 0], [0, 0, 4.73]], "electronic_permittivity_tensor": [[2.69, 0, 0], [0, 2.66, 0], [0, 0, 2.72]], "born_charges_e": [{"site": "V", "mean": 3.73, "tensor": [[3.85, 0.02, 0], [0.04, 3.96, 0], [0, 0, 3.38]]}, {"site": "P", "mean": 3.9, "tensor": [[3.95, -0.14, 0.75], [-0.13, 3.88, 0.76], [-0.28, -0.18, 3.87]]}, {"site": "O1", "mean": -1.25, "tensor": [[-0.68, -0.02, 0], [-0.01, -0.72, 0], [0, 0, -2.34]]}, {"site": "O2", "mean": -1.7, "tensor": [[-1.02, -0.35, -0.21], [-0.41, -2.95, -0.72], [-0.13, -0.57, -1.14]]}, {"site": "O3", "mean": -1.76, "tensor": [[-1.55, 0.44, -0.73], [0.43, -1.53, 0.71], [-0.86, 0.76, -2.19]]}, {"site": "O4", "mean": -1.68, "tensor": [[-2.97, 0.42, 0.28], [0.35, -1.01, -0.13], [0.06, -0.02, -1.05]]}], "infrared_active_frequencies_cm-1": [105, 113, 157, 160, 174, 195, 214, 224, 237, 238, 251, 284, 290, 301, 324, 334, 351, 356, 359, 370, 371, 418, 423, 446, 497, 519, 573, 575, 623, 624, 678, 821, 823, 927, 997, 1055, 1056, 1108, 1109, 1206, 1258, 1265, 1267], "permittivity_that_each_adds": [0.0, 0.0, 0.0, 0.0, 0.0, 0.0, 0.0, 0.0, 0.0, 0.03, 0.0, 0.0, 0.0, 0.0, 0.01, 0.0, 0.0, 0.11, 0.55, 0.04, 0.51, 0.01, 0.0, 0.14, 0.19, 0.04, 0.01, 0.01, 0.01, 0.02, 0.0, 0.02, 0.01, 0.16, 0.08, 0.09, 0.07, 0.06, 0.02, 0.0, 0.02, 0.12, 0.07], "other_optical_frequencies_cm-1": [62, 94, 156, 214, 321, 363, 439, 507, 531, 684, 928, 996, 1207, 1355], "highest_polar_longitudinal_frequency_cm-1": 1368}, "ground_state": {"method": "r²SCAN+U", "program": "dft", "energy_above_hull_meV_per_atom": 28, "magnetic_order": "antiferromagnetic"}, "notes_on_the_results": {"notes": ["Of the 2.41 that the ions add to the mean permittivity, 0.55 comes from the vibration at 359 cm⁻¹ (kinetic energy 55% V and 41% O) and 0.51 from that at 371 cm⁻¹ (61% O and 31% V). The lowest vibration that adds 0.1 or more is at 356 cm⁻¹ (50% O and 46% V), and adds 0.11. The polar vibrations' mean frequency, weighted by what each adds and taken over inverse squares, is 451 cm⁻¹. That leaves out those under 356 cm⁻¹, which together add only 0.06.", "The lowest optical vibration's kinetic energy is 83% O and 17% P, and the highest one's 62% O and 38% P.", "For comparison, the crystal was relaxed again and calculated wholly in PBEsol, with a U of 2.4 eV on V. Its volume there is 1.0% larger. Its gap on the k-mesh is then 2.50 eV. That gives a mean electronic permittivity of 2.94 and a static one of 5.43, with the lowest vibration at 58 cm⁻¹. That relaxation, and any run in PBEsol with phonons or Berry phases, count in this record's times, but not in its values.", "The remaining notes are on the crystal's structure and ground state.", "The crystal lies 28 meV per atom above another structure of this formula, one from Alexandria in space group P-1."]}, "run_times": {"this_property": ["r²SCAN+U finite-difference Γ-point phonons with their ground state (20 atoms, 81 k-points, spin-polarised): 9.7 min on 16 vCPUs (AMD EPYC).", "r²SCAN+U single point with Berry-phase polarisation, 31 runs (20 atoms, 7×7×7 k-mesh, spin-polarised): 38 s to 3.7 min each on 16 vCPUs, summing to 36 min.", "HSE06 single point (20 atoms, 24 k-points, spin-polarised): 2.2 min on 16 vCPUs (AMD EPYC).", "HSE06 DFPT permittivity and Born charges with their ground state (20 atoms, 24 k-points, further k-points of its own for the field's response, spin-polarised): 5.0 min on 32 vCPUs (Intel Xeon).", "PBEsol+U single point, 4 runs (20 atoms, spin-polarised): from 10 s (24 k-points, light settings) to 25 s (48 k-points) on 4 vCPUs (AMD EPYC), summing to 70 s.", "PBEsol+U single point (20 atoms, 160 k-points, spin-polarised): 22 s on 16 vCPUs (AMD EPYC).", "PBEsol+U search for the lowest filling of the orbitals, 2 runs (20 atoms, 24 k-points, spin-polarised, light settings): 13 to 18 s each on 4 vCPUs (AMD EPYC).", "PBEsol+U relaxation (20 atoms, 48 k-points, spin-polarised, 8 steps): 18 s on 16 vCPUs (Intel Xeon).", "PBEsol+U single point with band energies, 2 runs (20 atoms, 160 k-points, spin-polarised): 23 s (bands at 20 k-points) and 33 s (bands at 60 k-points) on 16 vCPUs (AMD EPYC).", "PBEsol+U DFPT Γ-point phonons, permittivity and Born charges with their ground state (20 atoms, 81 k-points, further k-points of its own for the field's response, spin-polarised): 1.8 min on 16 vCPUs (AMD EPYC).", "Together these used 17 vCPU-hours."]}}